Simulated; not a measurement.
{"material": "amorphous Si₉₂Ca₈ oxynitride with 64% N", "family": "silicate glasses and oxynitrides", "design": {"base": "Si", "second": "Ca", "second_percent": 8, "third": null, "third_percent": 0, "fourth": null, "fourth_percent": 0, "nitrogen": 64}, "nominal_atomic_percent": {"Ca": 3.26, "N": 37.93, "O": 21.33, "Si": 37.48}, "method": "The learned potential PET-MAD-S 1.6 cooled 6 melts of about 100 atoms (starting temperature 3700 to 4200 K) at 82 to 93 K/ps, with its pressure corrected to DFT's, to 45% of their starting temperature, and then to 300 K in a few ps. r²SCAN+rVV10 then relaxed each glass's atoms and volume at 0 K. Springs kept the hot anions from pairing. So fast a quench leaves more disorder than a real glass has, and the composition may really crystallise or unmix. VASP then calculated the cells in r²SCAN+rVV10 at one k-point, without spin. A cell counts as relaxed if no force is over 0.15 eV/Å. A learned potential proposes how the ions follow a strain or a field, and directions in which it slides are pinned. That can leave one cell's modulus a fifth too high. The moduli are Voigt's averages, an upper bound. Neighbours are counted within 1.32 times the cation's usual distance to its three nearest anions, and their means are over the cations. The mean bond length averages each kind of bond's median. The formation energy is from the elements' crystals and molecules, whose runs had their own cutoff and k-meshes, with no correction. The electrons' responses are plain r²SCAN's. The spectrum is of independent electrons on a finer mesh, with the empty bands raised by HSE06's shift. Tauc's line is fitted where α is 30,000 to 200,000 per cm, and no gap is given where it ends well below the cells' lowest transitions. The index is at 633 nm, from ε∞ in a finite field, with that spectrum's dispersion.", "check_against_measurements": {"summary": "Against measurements on dense films and bulk glasses of oxides and oxynitrides, this method's mean error, and its root-mean-square error in a change, were: density 1% low and 5% (45 cases); Young's modulus 18% low and 21% (29 cases); index 1% high and 3% (34 cases); dielectric constant κ 3% low and 37% (76 cases); Tauc gap 13% low and 23% (31 cases, and 1 with no value). Over amorphous materials of all sorts, they were 1% high and 2% for 50 bond lengths, and 1% high and 13% for 53 coordination numbers. No formation energy or thermal conductivity was compared.", "properties": {"density": {"bar": "met", "least_change_taken_as_resolved": "12%"}, "Young's modulus": {"bar": "missed, with an error in a change of 21% (23% among films), against a bar of 11% and 64% for predicting no change", "least_change_taken_as_resolved": "26%"}, "refractive index": {"bar": "missed, with an error in a change of 4.1% among films, against a bar of 3.5% and 19% for predicting no change", "least_change_taken_as_resolved": "7%"}, "dielectric constant κ": {"bar": "missed, with an error in a change of 37% (45% among films), against a bar of 15% and 90% for predicting no change", "least_change_taken_as_resolved": "45%"}, "Tauc gap": {"bar": "missed, with an error in a change of 23%, against a bar of 9% and 39% for predicting no change", "least_change_taken_as_resolved": "26%"}, "mean bond length": {"bar": "missed, with an error in a change of 2.7% among films, against a bar of 2% and 22% for predicting no change", "least_change_taken_as_resolved": "4%"}, "mean coordination number": {"bar": "missed, with an error in a change of 13% (15% among films), against a bar of 10% and 69% for predicting no change", "least_change_taken_as_resolved": "17%"}}}, "density_g_per_cm3": {"mean": 2.84, "standard_error": 0.046, "cells": 6}, "youngs_modulus_gpa": {"mean": 166.646, "standard_error": 7.279, "cells": 6}, "refractive_index": {"mean": 1.844, "standard_error": 0.011, "cells": 4}, "static_dielectric_constant": {"mean": 7.322, "standard_error": 0.232, "cells": 4}, "tauc_gap_ev": {"mean": 4.62, "standard_error": 0.089, "cells": 4}, "mean_coordination": {"mean": 4.229, "standard_error": 0.046, "cells": 6}, "mean_bond_length_angstrom": {"mean": 1.813, "standard_error": 0.011, "cells": 6}, "formation_energy_ev_per_atom": {"mean": -1.694, "standard_error": 0.008, "cells": 6}, "reuss_lower_bound_on_youngs_modulus_gpa": 158.244, "neighbours": {"Ca": {"N": {"number": 3.15, "median_distance_angstrom": 2.635}, "O": {"number": 3.35, "median_distance_angstrom": 2.41}}, "N": {"Ca": {"number": 0.276, "median_distance_angstrom": 2.635}, "Si": {"number": 2.864, "median_distance_angstrom": 1.735}}, "O": {"Ca": {"number": 0.523, "median_distance_angstrom": 2.41}, "Si": {"number": 1.977, "median_distance_angstrom": 1.653}}, "Si": {"N": {"number": 2.902, "median_distance_angstrom": 1.735}, "O": {"number": 1.124, "median_distance_angstrom": 1.653}}}, "spectrum": {"note": "Near and below the gap it includes the defect states that so fast a quench leaves.", "photon_energy_ev": [3.6, 4.1, 4.6, 5.1, 5.6, 6.1, 6.6, 7.1, 7.6], "epsilon_2": [0.001, 0.019, 0.068, 0.156, 0.323, 0.592, 0.997, 1.442, 1.869]}, "notes_on_the_results": {"remarks": ["HSE06's highest filled and lowest empty levels at Γ, which may be a defect's, lie 4.05, 4.03, 3.44, 3.91 eV apart in the cells. It puts the six levels on each side of the gap 0.93 eV further apart, on average, than r²SCAN does.", "Tauc's line is fitted to the cells' mean r²SCAN spectrum of independent electrons, raised by that much, where α is 30,000 to 200,000 cm⁻¹. α first reaches 10,000 cm⁻¹ at 4.75 eV and 100,000 cm⁻¹ at 6.25 eV.", "The cells' own indices are 1.826, 1.870, 1.826, 1.853, and those cells' mean density is 2.781 g/cm³."]}, "run_times": ["melt and quench on the learned potential PET-MAD-S 1.6 (with VASP's single points, to correct its pressure), 6 runs (98 to 101 atoms): 5,534 to 6,002 s each on 4 vCPUs (AMD EPYC).", "r²SCAN+rVV10 relaxation in VASP, 6 runs (98 to 101 atoms): 183 to 609 s each on 16 vCPUs (AMD EPYC, Intel Xeon).", "r²SCAN response to a field in VASP, 4 runs (98 to 101 atoms): 555 to 1,166 s each on 16 vCPUs (AMD EPYC, Intel Xeon).", "r²SCAN+rVV10 force constants in VASP, 4 runs (98 to 101 atoms): 248 to 590 s each on 16 vCPUs (AMD EPYC, Intel Xeon).", "r²SCAN+rVV10 elastic constants in VASP, 6 runs (98 to 101 atoms): 522 to 1,004 s each on 16 vCPUs (AMD EPYC, Intel Xeon).", "HSE06 levels in VASP, 4 runs (98 to 101 atoms): 78 to 124 s each on 16 vCPUs (AMD EPYC, Intel Xeon).", "r²SCAN optical spectrum in VASP, 4 runs (98 to 101 atoms): 450 to 611 s each on 16 vCPUs (AMD EPYC, Intel Xeon)."]}